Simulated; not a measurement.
{"formula": "Mg", "space_group": "P6_3/mmc", "property": "relaxed structure and ground state", "method": {"name": "BLYP", "program": "dft", "in_general": "The crystal is relaxed with density functional theory in a plane-wave PAW code, using BLYP, a GGA functional, with spin. DFT starts from a learned potential's guess (PET-MAD or PET-OMat) where that lies near the starting structure, and from the starting structure too where the guess goes far. A few collinear magnetic orders are tried wherever a moment survives, and the relaxation keeps the starting symmetry unless such an order lowers it. All this is at 0 K, for perfectly ordered crystals, without zero-point energy, spin–orbit coupling, a Hubbard U or long-range dispersion forces."}, "values": {"volume_Å3_per_atom": 23.45, "density_g_per_cm3": 1.72, "formation_energy_eV_per_atom": 0.0, "band_gap_eV": 0.0, "magnetic_order": "none"}, "structure": {"cell": {"a": 3.218, "c": 5.231}, "sites": [["Mg", "2c", "1/3", "2/3", 0.25]], "relaxed_in": "BLYP", "starting_structure": "a measured one from the Crystallography Open Database", "before_relaxation": {"space_group": "P6_3/mmc", "cell": {"a": 3.209, "c": 5.21}, "sites": [["Mg", "2c", "1/3", "2/3", 0.25]]}}, "measured": ["Measured at 298 K: a = 3.209 Å and c = 5.210 Å (Straumanis, Journal of Applied Physics, 1949; COD 9012001). The relaxed volume is 1.0% larger."], "notes_on_the_results": {"notes": ["Relaxed Mg: space group P6_3/mmc, 2 atoms in the primitive cell, 23.45 Å³ per atom, 1.72 g/cm³", "Neighbours: Mg has 12 Mg (6 at 3.21 and 6 at 3.22 Å) [anticuboctahedron].", "Formation energy: 0.000 eV per atom, from hcp Mg (space group P6_3/mmc).", "Magnetism: no moments survive from a start with parallel spins.", "Band gap (BLYP): none, so it is a metal. The density of states at the Fermi level, averaged over about 0.1 eV, is 0.43 per eV per atom."]}, "run_times": {"this_calculation": ["BLYP single point (2 atoms, 245 k-points, spin-polarised): 1 s on 4 vCPUs (AMD EPYC).", "BLYP relaxation, 2 runs (2 atoms, 4 steps): 4 s (2,560 k-points) and 7 s (5,733 k-points) on 4 vCPUs (AMD EPYC).", "BLYP single point with band energies (2 atoms, 1,152 k-points, bands at 326 k-points): 2 s on 4 vCPUs (AMD EPYC).", "Together these used 56 vCPU-seconds."]}}